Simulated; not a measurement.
{"material": "amorphous Hf₃₅Ti₃₅Zr₃₀ oxide", "nominal_atomic_percent": {"Hf": 11.67, "O": 66.67, "Ti": 11.67, "Zr": 10.0}, "how_its_cells_were_made": "The learned potential PET-MAD-S 1.6 cooled 6 melts of about 101 atoms (starting temperature 4100 to 4500 K) at 91 to 98 K/ps, with its pressure corrected to DFT's, to 45% of their starting temperature, and then to 300 K in a few ps. VASP, in r²SCAN+rVV10 without spin, then relaxed each glass's atoms and volume at 0 K. Springs kept the hot anions from pairing. So fast a quench leaves more disorder than a real glass has, and the composition may really crystallise or unmix.", "cell": "Number 3 of 6. One cell's values scatter about the glass's.", "atoms_in_the_cell": {"Hf": 12, "O": 68, "Ti": 12, "Zr": 10}, "structure": {"method": "A learned potential's quench, last relaxed in r²SCAN+rVV10 by our DFT code.", "cubic_cell_side_angstrom": 10.973, "positions_angstrom": {"Hf": [[1.09, 1.25, 5.36], [6.3, 4.62, 5.84], [0.52, 6.25, 3.88], [7.23, 6.25, 8.32], [9.55, 3.77, 6.68], [5.75, 7.2, 2.9], [6.05, 8.67, 10.85], [3.75, 2.97, 7.99], [2.83, 7.47, 1.26], [5.96, 9.5, 5.74], [4.23, 7.28, 7.98], [8.69, 0.14, 4.41]], "O": [[1.89, 10.05, 10.45], [0.21, 4.4, 10.55], [8.79, 7.28, 8.85], [0.8, 7.39, 2.17], [9.45, 2.79, 8.61], [0.99, 2.37, 3.62], [7.95, 9.17, 5.0], [6.64, 0.48, 5.01], [1.84, 6.31, 5.25], [9.4, 6.51, 0.61], [3.5, 0.49, 3.76], [9.12, 10.45, 9.18], [3.52, 2.96, 3.86], [1.29, 10.81, 6.89], [3.84, 0.77, 1.11], [5.29, 2.78, 9.45], [0.36, 4.84, 2.33], [5.35, 10.14, 9.66], [3.43, 3.51, 1.36], [0.16, 9.13, 8.58], [5.45, 9.0, 3.75], [1.32, 2.25, 0.47], [5.87, 7.51, 9.18], [6.08, 10.46, 1.19], [5.93, 3.09, 4.18], [6.56, 6.84, 1.05], [0.58, 7.47, 10.47], [9.32, 0.08, 6.64], [3.34, 7.74, 10.26], [7.1, 1.51, 7.91], [7.59, 1.27, 2.64], [4.79, 8.02, 6.3], [9.85, 1.24, 0.44], [6.94, 9.48, 7.45], [7.98, 9.14, 0.1], [8.7, 3.49, 10.9], [10.9, 2.32, 6.39], [7.66, 4.31, 7.59], [4.68, 8.38, 1.38], [2.94, 4.02, 9.49], [5.17, 3.05, 6.56], [7.14, 1.34, 10.65], [10.67, 5.24, 7.31], [5.3, 5.62, 7.46], [1.16, 0.27, 1.99], [2.48, 4.18, 6.96], [3.11, 9.2, 8.09], [7.61, 6.5, 6.2], [10.57, 9.75, 0.69], [10.97, 10.73, 4.41], [2.23, 6.8, 8.08], [3.48, 1.09, 8.84], [4.55, 10.82, 6.34], [8.88, 4.05, 2.46], [10.27, 7.69, 4.42], [6.43, 4.04, 1.94], [2.92, 1.68, 6.32], [7.71, 6.87, 3.4], [2.1, 5.7, 0.6], [3.94, 6.21, 2.42], [5.49, 5.65, 4.29], [0.34, 1.05, 9.31], [9.36, 2.09, 4.09], [8.05, 3.86, 5.15], [2.52, 9.15, 2.45], [10.52, 4.64, 4.76], [7.04, 5.07, 9.98], [9.13, 10.14, 2.72]], "Ti": [[1.47, 5.61, 6.94], [10.46, 3.49, 3.37], [7.89, 10.91, 7.87], [7.66, 2.96, 3.37], [8.48, 7.46, 4.87], [0.65, 0.3, 0.17], [3.1, 10.92, 7.48], [10.24, 2.74, 10.27], [0.17, 5.99, 0.64], [1.89, 8.54, 9.41], [10.71, 10.85, 8.03], [2.14, 3.95, 0.03]], "Zr": [[4.75, 1.62, 5.11], [8.18, 0.08, 1.01], [4.65, 4.28, 2.88], [2.54, 1.88, 2.31], [4.32, 10.16, 2.41], [0.25, 9.58, 2.69], [7.33, 3.03, 9.32], [9.7, 8.47, 10.06], [5.13, 0.9, 10.46], [7.79, 5.21, 0.89]]}}, "density": {"method": "The volume that VASP's r²SCAN+rVV10 gave after the learned potential's quench.", "known_error": "It was 4% from the measured density (root mean square) in 45 oxide glasses and dense films.", "g_per_cm3": 5.93}, "thermal_conductivity": {"method": "Calculated by the harmonic theory of Allen and Feldman, in r²SCAN+rVV10 without spin, by our plane-wave PAW DFT code. That relaxed the cell's atoms again at its volume, to 0.003 eV/Å, and found its force constants by perturbation theory, at 500 eV and Γ. They were interpolated to 4×4×4 wavevectors, with the long-ranged forces of the Born charges. A mode's diffusivity sums its couplings to the others by the heat flux, and we gave that sum's delta function a Gaussian's standard deviation of 1.1 meV, which is four spacings of the lower half of the modes. The modes have Bose–Einstein statistics, and the structure is frozen at every temperature. Anharmonicity, the long free paths of sound waves, any electrons' heat and a film's interfaces are left out.", "known_error": "It usually reads low, and it failed its check on films. For about 55 bulk oxide glasses at room temperature, it gave a median 0.8 of the measured value, and 0.65 to 1.1 for eight in ten. About a quarter of those were measured as diffusivities, which we multiplied by our own heat capacities. For 19 oxide and nitride films the median was 0.8 too, but that range was 0.5 to 1.6, and it predicted the changes between one laboratory's films no better than assuming none. In–Zn and In–Ga–Zn oxides read 0.45 to 0.75, and no oxide of Hf or Zr could be checked. Other temperatures are nearly unchecked, and the cold values can be much lower still, as Si₃N₄'s was at 100 K.", "at_300_k_w_per_m_k": 0.862, "along_x_y_and_z_at_300_k_w_per_m_k": [0.89, 0.898, 0.797], "by_temperature_w_per_m_k": {"100 K": 0.407, "150 K": 0.576, "200 K": 0.703, "250 K": 0.795, "300 K": 0.862, "400 K": 0.947, "500 K": 0.995, "600 K": 1.02}}, "dielectric_response": {"method": "Perturbation theory in r²SCAN+rVV10 by our DFT code, on a shifted 2×2×2 mesh, with the ions' part from the harmonic modes at Γ. One soft mode can dominate that part in a cell.", "known_error": "These weren't themselves checked against measurements. In 356 oxide cells both constants were a median 2% above those of a method in VASP, whose static constant erred by about 25% against measured oxides. That one was 1.6 to 1.8 times too high for five of nine films with much La or Zr, and only 0.4 to 0.6 of the four highest measured constants, those of Nb₂O₅, SrTa₂O₆, LaLuO₃ and a bismuth borate.", "electronic_dielectric_constant": 4.47, "static_dielectric_constant": 19.4, "mean_born_charges_e": {"Hf": 5.15, "O": -2.5, "Ti": 4.69, "Zr": 5.17}}, "run_times": ["r²SCAN+rVV10 relaxation, perturbation theory with a field and Allen–Feldman sums in our DFT code (102 atoms): 778 s on 16 vCPUs (AMD EPYC)."]}